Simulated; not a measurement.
{"material": "amorphous SiO₂/largely crystalline HfO₂ with an oxide layer of 75% P and 25% Ta", "family": "dipole layers between amorphous silica and largely crystalline hafnia", "design": {"dopant": "Ta", "codopant": "P", "share": 75}, "added_cations_1e14_per_cm2": {"P": 5.44, "Ta": 1.81}, "method": "Learned potentials made this structure. NEP89 quenched the two films, and PET-MAD relaxed them, and then, with every mass set to 25 u, melted the middle of the stack at 5000 K, held it at 3200 K for 4.5 ps, cooled it to 1400 K in 9 ps and then to 100 K, and relaxed it. r²SCAN at 500 eV (PAW, Γ point, dipole correction) then relaxed it for up to 12 steps, towards 0.12 eV/Å. Atoms tagged 0 stayed where the potentials put them, and those tagged 2 moved as one body. The undoped stacks' and crystalline oxides' values were calculated beforehand in the DFT code, with the same PAW files. A threshold shift is the vacuum step of a blank, which is the same stack with a layer of HfO₂, less this stack's. In trials with P alone, no chain of bonds joined the silica to the hafnia in 3 of 16 cells. The shift of such a cell is that of two separate faces with the oxide between them, and not of a bonded gate stack.", "check_against_measurements": "This method missed its check: for six elements, differences between mean shifts were 0.32 V off, where 0.25 was allowed and predicting no change gives 0.44. That supports a large change's direction, and not its size. The other quantities are unchecked.", "limits": "There is no silicon channel, gate metal or fixed charge, and the layer was put at the interface by hand. The potentials have no explicit long-range electrostatics. PET-MAD's energies favour large dipoles more than r²SCAN's do, so it probably exaggerates differences between layers. The slab's free faces can set its gap. The melt's height is fixed by an assumed volume for each oxide, which the added thickness mostly repeats.", "note": "This is one small glass. Its step scatters from glass to glass by 0.6 to 1.2 V, depending on the layer, so only the mean of many is a prediction. A state's shares are as the DFT code divides it among the atoms, and another division would give other shares.", "zero_of_the_shifts": "The blank only adds HfO₂ to HfO₂, which should shift nothing, yet its vacuum step lies 0.26 ± 0.05 V from that of the stack with no layer, for an unknown cause. So the zero of these shifts is unsure by about that much, and those from the blank were mostly more negative than the measured ones.", "r2SCAN": {"vacuum_step_hafnia_less_silica_eV": 2.235, "slab_gap_eV": 0.8, "highest_filled_state_shares": {"Si": 0.0, "O": 0.94, "Hf": 0.06, "P": 0.0, "Ta": 0.0}, "lowest_empty_state_shares": {"Si": 0.51, "O": 0.48, "Hf": 0.0, "P": 0.0, "Ta": 0.0}, "threshold_shift_V": -3.743, "largest_force_left_eV_per_angstrom": 0.729, "dopants": {"P": {"effective_coordination_number": 3.85, "oxygen_bond_angstrom": 1.533, "share_of_its_oxygens_on_Si": 0.1, "share_of_its_oxygens_on_Hf": 0.55}, "Ta": {"effective_coordination_number": 4.43, "oxygen_bond_angstrom": 1.892, "share_of_its_oxygens_on_Si": 0.2, "share_of_its_oxygens_on_Hf": 0.6}}, "Si_O_Si_bridges": 45, "oxygens_on_one_Si": 5, "O_O_bonds": 0}, "structure_from_the_learned_potentials": {"cell_angstrom": [10.5, 10.5, 30.0], "elements": "Si O O O O O O Si O Si O O Si O Si Si O O O O O O O Si O Si Si Si O Si O O Si O Si O O O Si Si O O O O O O Si Si O O O O O O Si Si O O O O O Si Si O O O O Si O Si O Si O Hf Hf O Hf Hf Hf O O Hf Hf O O Hf Hf O Hf O O O O O O O Hf O Hf Hf O O O Hf O O O O O O Hf O O Hf O O O Hf O O O Hf O O O Hf O Hf O O O O O O O Hf Hf O Hf Hf O O O O P Ta O O O P O O P O O O P P O O O O O O O O P O O O Ta O", "tags": "0001010101010001011001101010100111000001011010011110001100101100101111101222212122212212112121222111122122112211111112222221122111212121122121111111111111111111111111111111", "positions_angstrom": [[4.192, 7.309, 6.141], [10.113, 2.678, 6.817], [5.676, 0.878, 5.019], [5.651, 4.383, 11.597], [7.445, 2.252, 6.525], [3.784, 5.734, 12.807], [2.158, 2.069, 6.296], [2.457, 5.302, 13.757], [2.629, 6.923, 5.914], [1.559, 4.188, 11.104], [1.363, 6.406, 8.242], [3.098, 4.492, 10.614], [7.486, 5.762, 8.476], [6.693, 7.176, 8.363], [5.198, 10.013, 5.838], [7.521, 1.823, 9.877], [8.448, 8.192, 6.275], [7.525, 5.217, 9.972], [10.177, 9.683, 11.209], [10.499, 6.681, 5.874], [5.989, 3.708, 5.152], [6.263, 2.808, 9.455], [10.454, 8.187, 9.072], [3.377, 1.341, 7.092], [0.472, 0.544, 9.147], [1.363, 6.176, 6.614], [1.63, 8.173, 14.783], [5.959, 2.256, 5.902], [1.724, 6.661, 14.207], [1.162, 3.162, 6.978], [6.44, 9.789, 6.86], [9.401, 7.575, 12.558], [0.762, 6.79, 9.706], [7.993, 2.869, 11.057], [8.837, 1.728, 7.122], [5.156, 6.067, 5.782], [8.263, 9.516, 8.678], [6.666, 4.734, 7.522], [5.213, 7.354, 8.979], [0.223, 8.421, 12.164], [4.788, 8.552, 5.235], [3.576, 0.8, 15.333], [4.736, 6.398, 10.179], [4.737, 2.256, 7.002], [7.007, 0.402, 10.422], [1.644, 3.34, 8.533], [6.424, 5.077, 5.928], [6.999, 9.386, 9.893], [0.876, 8.941, 13.517], [2.786, 8.081, 18.628], [1.515, 4.455, 12.696], [8.926, 6.031, 7.792], [8.643, 1.626, 8.73], [3.774, 10.405, 6.508], [6.797, 3.894, 10.572], [7.829, 7.886, 12.438], [4.245, 7.67, 7.739], [7.83, 5.786, 5.427], [7.656, 8.346, 10.896], [1.404, 4.589, 6.291], [6.088, 5.148, 15.278], [10.238, 9.686, 9.615], [8.938, 6.659, 6.282], [8.978, 0.225, 6.51], [3.138, 8.831, 14.636], [2.813, 1.052, 8.589], [0.544, 5.266, 10.329], [1.586, 1.852, 9.344], [1.349, 2.548, 10.8], [4.293, 5.299, 11.342], [2.782, 4.474, 15.094], [8.029, 9.513, 7.068], [7.705, 9.393, 21.411], [9.534, 1.505, 24.554], [4.286, 9.338, 23.453], [0.788, 7.899, 24.977], [6.035, 1.503, 24.554], [8.401, 9.281, 17.666], [9.534, 6.754, 24.553], [4.204, 9.994, 21.323], [2.536, 8.222, 23.16], [7.784, 9.341, 23.456], [2.536, 6.751, 24.55], [6.105, 4.631, 19.313], [0.782, 5.458, 24.92], [0.785, 4.088, 23.451], [9.628, 5.596, 20.778], [7.78, 5.461, 24.926], [2.36, 0.288, 20.834], [9.365, 7.434, 16.798], [7.786, 2.653, 24.98], [7.344, 9.23, 13.282], [6.036, 2.974, 23.165], [4.294, 4.319, 21.322], [7.787, 7.902, 24.981], [4.285, 7.899, 24.979], [7.784, 4.091, 23.454], [4.454, 6.969, 20.97], [5.832, 5.162, 17.287], [6.149, 5.894, 20.963], [5.638, 1.903, 19.978], [2.536, 2.971, 23.159], [4.283, 2.65, 24.979], [4.108, 3.269, 19.52], [7.78, 0.212, 24.929], [9.523, 0.252, 22.969], [4.152, 6.117, 16.992], [3.154, 5.094, 19.19], [0.788, 2.65, 24.978], [2.531, 0.247, 22.968], [2.751, 5.976, 20.888], [2.279, 3.147, 18.091], [0.787, 9.571, 21.358], [7.535, 2.951, 19.892], [9.415, 3.858, 19.7], [7.624, 4.261, 21.415], [5.124, 9.209, 19.074], [0.786, 9.338, 23.452], [9.534, 8.226, 23.165], [6.031, 0.25, 22.969], [0.782, 0.208, 24.921], [4.285, 4.088, 23.452], [2.532, 5.497, 22.967], [6.938, 6.609, 12.764], [4.143, 9.308, 16.858], [6.036, 6.751, 24.553], [6.029, 5.5, 22.967], [0.766, 7.525, 18.17], [7.533, 10.195, 19.082], [9.975, 9.067, 18.921], [4.286, 0.208, 24.924], [8.091, 1.378, 20.876], [6.036, 8.224, 23.165], [2.64, 2.228, 20.461], [9.523, 5.501, 22.968], [6.123, 10.474, 20.621], [0.78, 2.985, 19.489], [9.535, 2.975, 23.165], [2.536, 1.502, 24.552], [9.408, 10.285, 20.662], [4.285, 5.457, 24.923], [1.314, 5.761, 17.335], [0.935, 6.754, 20.248], [0.897, 4.308, 21.225], [8.503, 6.468, 17.652], [2.822, 4.724, 17.047], [2.978, 0.006, 18.849], [1.202, 7.557, 11.12], [5.329, 9.568, 14.644], [9.013, 2.025, 17.072], [7.003, 0.872, 14.595], [7.369, 3.074, 13.603], [6.845, 9.825, 14.621], [7.794, 2.402, 17.904], [7.489, 9.162, 15.769], [7.928, 6.703, 20.879], [8.207, 1.932, 14.217], [3.758, 9.252, 18.437], [8.644, 2.565, 15.592], [9.532, 6.28, 18.792], [8.825, 5.408, 14.499], [10.29, 2.642, 17.535], [4.638, 3.608, 17.448], [9.119, 0.514, 16.874], [7.984, 5.148, 17.157], [1.178, 8.383, 16.282], [3.929, 9.899, 15.42], [0.327, 1.179, 20.055], [7.275, 7.333, 18.035], [9.232, 1.271, 13.429], [7.263, 5.029, 13.902], [5.506, 8.891, 9.579]]}, "structure_after_r2SCAN": {"cell_angstrom": [10.5, 10.5, 30.0], "elements": "Si O O O O O O Si O Si O O Si O Si Si O O O O O O O Si O Si Si Si O Si O O Si O Si O O O Si Si O O O O O O Si Si O O O O O O Si Si O O O O O Si Si O O O O Si O Si O Si O Hf Hf O Hf Hf Hf O O Hf Hf O O Hf Hf O Hf O O O O O O O Hf O Hf Hf O O O Hf O O O O O O Hf O O Hf O O O Hf O O O Hf O O O Hf O Hf O O O O O O O Hf Hf O Hf Hf O O O O P Ta O O O P O O P O O O P P O O O O O O O O P O O O Ta O", "tags": "0001010101010001011001101010100111000001011010011110001100101100101111101222212122212212112121222111122122112211111112222221122111212121122121111111111111111111111111111111", "positions_angstrom": [[4.192, 7.309, 6.141], [10.113, 2.678, 6.817], [5.676, 0.878, 5.019], [5.639, 4.296, 11.501], [7.445, 2.252, 6.525], [3.881, 5.725, 12.73], [2.158, 2.069, 6.296], [2.71, 5.129, 13.782], [2.629, 6.923, 5.914], [1.639, 4.164, 11.159], [1.363, 6.406, 8.242], [3.125, 4.476, 10.548], [7.486, 5.762, 8.476], [6.693, 7.176, 8.363], [5.198, 10.013, 5.838], [7.574, 1.746, 9.937], [8.448, 8.192, 6.275], [7.545, 5.146, 9.925], [10.939, 9.708, 11.401], [10.499, 6.681, 5.874], [5.989, 3.708, 5.152], [6.302, 2.689, 9.454], [10.585, 8.2, 9.263], [3.377, 1.341, 7.092], [0.519, 0.582, 9.192], [1.363, 6.176, 6.614], [2.123, 7.929, 14.876], [5.959, 2.256, 5.902], [1.954, 6.418, 14.338], [1.162, 3.162, 6.978], [6.44, 9.789, 6.86], [9.869, 7.519, 12.336], [0.927, 6.743, 9.776], [8.016, 2.862, 11.072], [8.837, 1.728, 7.122], [5.156, 6.067, 5.782], [8.263, 9.516, 8.678], [6.666, 4.734, 7.522], [5.213, 7.354, 8.979], [0.771, 8.297, 12.241], [4.788, 8.552, 5.235], [3.708, 0.327, 15.377], [4.753, 6.349, 10.118], [4.737, 2.256, 7.002], [7.132, 0.32, 10.517], [1.644, 3.34, 8.533], [6.424, 5.077, 5.928], [7.133, 9.31, 9.929], [1.375, 8.741, 13.62], [3.496, 7.65, 18.526], [1.685, 4.347, 12.738], [8.926, 6.031, 7.792], [8.643, 1.626, 8.73], [3.774, 10.405, 6.508], [6.807, 3.833, 10.526], [8.263, 7.67, 12.332], [4.245, 7.67, 7.739], [7.83, 5.786, 5.427], [7.9, 8.261, 10.858], [1.404, 4.589, 6.291], [6.895, 5.209, 15.12], [10.681, 9.68, 9.855], [8.938, 6.659, 6.282], [8.978, 0.225, 6.51], [3.702, 8.357, 14.586], [2.813, 1.052, 8.589], [0.604, 5.247, 10.392], [1.628, 1.884, 9.37], [1.416, 2.54, 10.822], [4.337, 5.255, 11.285], [3.301, 4.22, 14.94], [8.029, 9.513, 7.068], [8.498, 8.987, 21.155], [10.333, 1.041, 24.331], [5.085, 8.874, 23.23], [1.586, 7.435, 24.754], [6.834, 1.039, 24.331], [9.029, 8.811, 17.502], [10.333, 6.29, 24.33], [5.002, 9.609, 21.106], [3.335, 7.758, 22.937], [8.583, 8.877, 23.233], [3.334, 6.287, 24.327], [6.892, 4.223, 19.089], [1.58, 4.995, 24.696], [1.584, 3.624, 23.228], [10.347, 5.08, 20.575], [8.579, 4.997, 24.703], [3.16, -0.089, 20.656], [9.995, 7.001, 16.566], [8.585, 2.189, 24.757], [7.793, 8.89, 13.311], [6.834, 2.51, 22.942], [5.087, 3.903, 21.08], [8.585, 7.439, 24.757], [5.083, 7.436, 24.756], [8.582, 3.627, 23.231], [5.246, 6.544, 20.798], [6.579, 4.945, 17.14], [6.933, 5.457, 20.771], [6.423, 1.511, 19.695], [3.334, 2.507, 22.936], [5.082, 2.186, 24.755], [4.916, 2.879, 19.275], [8.579, -0.252, 24.706], [10.322, -0.212, 22.746], [4.877, 5.848, 16.798], [3.956, 4.74, 18.975], [1.586, 2.186, 24.755], [3.329, -0.217, 22.745], [3.555, 5.561, 20.711], [3.041, 2.817, 17.854], [1.62, 9.114, 21.137], [8.33, 2.51, 19.575], [10.211, 3.398, 19.376], [8.47, 3.791, 21.152], [5.844, 8.677, 18.913], [1.584, 8.874, 23.229], [10.332, 7.762, 22.942], [6.829, -0.213, 22.745], [1.58, -0.255, 24.698], [5.084, 3.625, 23.228], [3.33, 5.033, 22.744], [7.572, 6.253, 12.537], [4.836, 8.902, 16.717], [6.834, 6.288, 24.33], [6.828, 5.036, 22.744], [1.468, 7.159, 18.169], [8.066, 9.802, 18.731], [10.586, 8.638, 18.811], [5.084, -0.255, 24.701], [8.883, 0.941, 20.552], [6.835, 7.76, 22.942], [3.464, 1.836, 20.201], [10.321, 5.037, 22.744], [6.903, 10.073, 20.402], [1.578, 2.532, 19.273], [10.333, 2.512, 22.942], [3.334, 1.038, 24.328], [10.251, 9.867, 20.548], [5.083, 4.994, 24.7], [2.052, 5.49, 17.179], [1.682, 6.309, 20.1], [1.653, 3.833, 20.988], [9.248, 5.97, 17.43], [3.558, 4.444, 16.919], [3.733, -0.418, 18.674], [1.668, 7.455, 11.074], [5.746, 9.566, 14.466], [9.841, 1.425, 16.809], [7.701, 0.514, 14.66], [7.886, 2.784, 13.759], [7.278, 9.518, 14.635], [8.618, 1.891, 17.576], [7.702, 8.725, 15.805], [8.706, 6.256, 20.685], [8.79, 1.568, 14.055], [4.481, 8.803, 18.314], [9.657, 2.002, 15.284], [10.258, 5.834, 18.584], [9.616, 5.139, 14.208], [11.144, 1.918, 17.333], [5.409, 3.352, 17.184], [9.814, -0.087, 16.546], [8.761, 4.648, 16.906], [1.774, 8.265, 16.364], [4.37, 9.529, 15.371], [1.156, 0.754, 19.932], [7.954, 6.747, 17.864], [9.511, 0.985, 12.939], [8.0, 4.758, 13.78], [5.599, 8.837, 9.662]]}, "run_times": ["melt and quench of 2 cells with the learned potential PET-MAD, 64 runs (172 atoms): 2,113 to 5,304 s each on 4 vCPUs (AMD EPYC, Intel Xeon).", "r²SCAN relaxation, 128 runs (172 atoms): 117 to 1,075 s each on 16 vCPUs (AMD EPYC, Intel Xeon).", "HSE06 single point, 4 runs (172 atoms): 440 to 732 s each on 16 vCPUs (AMD EPYC, Intel Xeon)."]}